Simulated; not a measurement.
{"formula": "Rb2Fe4O7", "space_group": "P-31m", "property": "altermagnetism and spin splitting", "method": {"name": "r²SCAN+U (U = 2.5 eV on Fe)", "program": "dft", "known_error": "Its classing of a given order agreed with a second analysis for all 137 antiferromagnets in our tests, so it is as sure as the calculated order and structure."}, "notes": ["The remaining notes are on the crystal's structure and ground state.", "In our tests on oxides, the gap in r²SCAN with a U missed measured ones by 0.5 eV on average, and was about as often too wide as too narrow.", "r²SCAN+U can choose the wrong magnetic order, or give one to a crystal that really has none."], "values": {"is_altermagnet": false, "largest_spin_moment_within_a_sphere_μB": 3.99}, "structure": {"cell": {"a": 5.256, "c": 6.977}, "sites": [["Rb", "2c", "1/3", "2/3", 0], ["Fe", "2d", "1/3", "2/3", 0.5], ["Fe", "2e", 0, 0, 0.2704], ["O", "1a", 0, 0, 0], ["O", "6k", 0.347, 0, 0.3404]], "relaxed_in": "r²SCAN+U (U = 2.5 eV on Fe)", "starting_structure": "a calculated one from the Materials Project"}, "ground_state": {"method": "r²SCAN+U", "program": "dft", "energy_above_hull_meV_per_atom": 21, "magnetic_order": "antiferromagnetic"}, "notes_on_the_results": {"notes": ["In the calculated order, spins are parallel out to 3.20 Å, and opposed in all of the Fe1–Fe2 pairs at 3.43 Å and in all of the Fe2–Fe2 pairs at 3.77 Å. An element's sites are numbered as they come in the structure. The real crystal's pattern can be another.", "It isn't an altermagnet, since a translation takes one spin's atoms to the other's, which makes the two spins' bands the same at every k-point. None of the orders that were searched is one."]}}